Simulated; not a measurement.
{"formula": "Co5Ni6Pd", "space_group": "Cmmm", "property": "relaxed structure and formation energy", "method": {"name": "r²SCAN", "program": "dft", "known_error": "On magnetic metals in our tests, it missed measured formation enthalpies by 0.08 eV per atom and volumes by 2% on average. Its competing phases and elements may have used any of our builds. Put on one zero, their energies agreed within 0.13 meV per atom in nine of ten, but about one magnetic run in fifty ended in another state."}, "notes": ["A learned potential took the relaxation's first steps, and DFT finished it. No distortion of lower symmetry was looked for, except any that an order of spins or orbitals brings, so the crystal may be unstable against one.", "The hull is built from a list of measured and predicted phases of these elements, in the same method. Most of those were relaxed by a learned potential and then loosely by DFT, which in a few left the potential's cell as it was.", "In our tests the cohesive energies of 22 transition metals missed by 0.4 eV per atom on average, and a compound carries its elements' errors in proportion.", "The states at the Fermi level are averaged over about 0.1 eV.", "A label such as Co1 counts that element's sites, in the structure's order.", "The formation energy is relative to ferromagnetic fcc Co (lower in r²SCAN than its usual form), ferromagnetic fcc Ni and fcc Pd (ferromagnetic in r²SCAN, unlike the real metal; the moments lower that metal by about 10 meV per Pd atom).", "Our list of phases has no other structure of this formula, so none was compared.", "r²SCAN puts the magnetic metals Cr, Fe and Co too low in energy beside many of their compounds, so one that has been made can seem unstable, most of all where that element is among its competing phases. In our tests, the formation energies of CoSb, Co₂P, Zr₂Co, HfCo₂, FeGe, FeSi and Cr₃Si lay about 0.1 to 0.2 eV per atom above measured ones, but those of Pt's alloys with Cr or Fe (CrPt₃, FePt, FePt₃ and Fe₃Pt) lay about as far below.", "r²SCAN can give a metal moments that are too large, or that the real one lacks, and can choose the wrong order."], "values": {"formation_energy_eV_per_atom": 0.011, "energy_above_hull_meV_per_atom": 33, "cohesive_energy_eV_per_atom": 4.63, "band_gap_eV": 0.0, "states_at_fermi_level_per_eV_per_atom": 0.72, "unenhanced_sommerfeld_coefficient_mJ_per_K2_per_mol_of_atoms": 1.71, "density_g_per_cm3": 9.46, "volume_Å3_per_atom": 11.02, "magnetic_order": "ferromagnetic", "kind_of_order_is_decided_in_this_method": true, "net_moment_μB_per_formula_unit": 14.13, "dimensions_of_bonding": 3, "is_polar": false, "nearest_neighbours_Å": {"Co–Co": 2.32, "Ni–Ni": 2.43, "Co–Ni": 2.45, "Co–Pd": 2.55}, "neighbours": {"Co1": "4 Co at 2.46 Å and 8 Ni (4 at 2.48 and 4 at 2.49 Å) [cuboctahedron]", "Co2": "8 Ni (4 at 2.46 and 4 at 2.49 Å) and 4 Co (2 at 2.46 and 2 at 2.48 Å) [cuboctahedron]", "Co3": "2 Co at 2.32 Å, 8 Ni (2 at 2.45, 4 at 2.56 and 2 at 2.62 Å) and 2 Pd at 2.55 Å [cuboctahedron]", "Ni1": "6 Co (2 at 2.46, 2 at 2.48 and 2 at 2.62 Å), 4 Ni at 2.49 Å and 2 Pd at 2.56 Å [cuboctahedron]", "Ni2": "4 Ni (2 at 2.43 and 2 at 2.49 Å), 7 Co at 2.45 to 2.56 Å and 1 Pd at 2.56 Å [cuboctahedron]", "Pd": "4 Co at 2.55 Å and 8 Ni at 2.56 Å [cuboctahedron]"}, "shortest_distances_of_other_pairs_Å": {"Pd–Pd": 3.52}, "lowest_mixture_of_other_formulas": [{"formula": "CoNi", "space_group": "Pmma", "share_of_atoms": 0.818, "formation_energy_eV_per_atom": -0.024, "structure_is_from": "our own calculations"}, {"formula": "NiPd3", "space_group": "P4/mmm", "share_of_atoms": 0.111, "formation_energy_eV_per_atom": -0.023, "structure_is_by_analogy": true}, {"formula": "CoNi8", "space_group": "I4/mmm", "share_of_atoms": 0.071, "formation_energy_eV_per_atom": -0.007, "structure_is_from": "Alexandria"}], "energy_above_that_mixture_meV_per_atom": 33}, "structure": {"cell": {"a": 3.518, "b": 10.4, "c": 7.229}, "sites": [["Co", "2a", 0, 0, 0], ["Co", "4i", 0, 0.3343, 0], ["Co", "4j", 0, 0.3229, 0.5], ["Ni", "4l", 0, 0.5, 0.2425], ["Ni", "8n", 0, 0.1691, 0.2436], ["Pd", "2d", 0, 0, 0.5]], "relaxed_in": "r²SCAN", "before_relaxation": {"source": "a calculated one from the Alexandria database", "space_group": "Cmmm", "cell": {"a": 3.52, "b": 10.627, "c": 7.266}, "sites": [["Co", "2a", 0, 0, 0], ["Co", "4i", 0, 0.3335, 0], ["Co", "4j", 0, 0.323, 0.5], ["Ni", "4l", 0, 0.5, 0.2399], ["Ni", "8n", 0, 0.1691, 0.2425], ["Pd", "2d", 0, 0, 0.5]]}}, "run_times": {"relaxation_and_ground_state": ["The learned potential PET-OMat, first guess at the structure, which DFT may not use (12 atoms): 9 s on 4 vCPUs (AMD EPYC).", "r²SCAN single point, 2 runs (12 atoms): 34 s (80 k-points, spin-polarised) and 35 s (400 k-points, light settings) on 4 vCPUs (Intel Xeon).", "r²SCAN single point, 39 runs (spin-polarised): from 10 s to 67 s (both of those: 12 atoms, 400 k-points, light settings) on 16 vCPUs, summing to 15 min.", "r²SCAN relaxation, 8 runs (spin-polarised): from 16 s (12 atoms, 288 k-points, 2 steps) to 94 s (48 atoms, 90 k-points, 6 steps) on 16 vCPUs, summing to 6.2 min.", "r²SCAN single point with band energies (12 atoms, 750 k-points, bands at 301 k-points, spin-polarised): 47 s on 16 vCPUs (AMD EPYC).", "Together these used 5.9 vCPU-hours."]}}